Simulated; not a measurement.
{"formula": "Y3AlO6", "space_group": "Cmc2_1", "property": "electric field gradients and quadrupole couplings", "method": {"name": "r²SCAN", "program": "dft", "known_error": "In our tests on 74 crystals, 83 quadrupole couplings of various elements lay typically 10% from the measured ones, and within 25% four times in five, though small ones can be far off."}, "notes": ["The gradients are for atoms at rest. Vzz is the tensor's principal value of largest size. A coupling is the size of eQVzz/h, for the isotope's tabulated quadrupole moment Q (Stone, IAEA, INDC(NDS)-0833, 2021). A site's number counts its element's sites in the structure's order.", "The remaining notes are on the crystal's structure and ground state.", "The gap in r²SCAN is typically 20 to 30% too narrow, by our tests."], "caution": "The crystal's structure or ground state is in some doubt; see the notes after the results.", "values": {"sites": {"Y1": {"Vzz_1e21_V_per_m2": -2.84, "asymmetry": 0.57}, "Y2": {"Vzz_1e21_V_per_m2": -7.91, "asymmetry": 0.73}, "Al": {"Vzz_1e21_V_per_m2": -1.41, "asymmetry": 0.39, "Vzz_axis": "towards a neighbouring O", "isotope": "27Al", "quadrupole_coupling_size_MHz": 4.98, "highest_NQR_line_MHz": 1.45}, "O1": {"Vzz_1e21_V_per_m2": 3.27, "asymmetry": 0.12, "isotope": "17O", "quadrupole_coupling_size_MHz": 2.02, "highest_NQR_line_MHz": 0.606}, "O2": {"Vzz_1e21_V_per_m2": -0.44, "asymmetry": 0.05, "isotope": "17O", "quadrupole_coupling_size_MHz": 0.274, "highest_NQR_line_MHz": 0.082}, "O3": {"Vzz_1e21_V_per_m2": 1.92, "asymmetry": 0.33, "isotope": "17O", "quadrupole_coupling_size_MHz": 1.19, "highest_NQR_line_MHz": 0.35}, "O4": {"Vzz_1e21_V_per_m2": -1.53, "asymmetry": 0.53, "isotope": "17O", "quadrupole_coupling_size_MHz": 0.945, "highest_NQR_line_MHz": 0.27}}}, "structure": {"cell": {"a": 8.818, "b": 11.051, "c": 5.354}, "sites": [["Y", "4a", 0, 0.1032, 0], ["Y", "8b", 0.1927, 0.394, 0.0447], ["Al", "4a", 0, 0.3056, 0.5815], ["O", "4a", 0, 0.2864, 0.254], ["O", "4a", 0, 0.4548, 0.7069], ["O", "8b", 0.1531, 0.238, 0.7454], ["O", "8b", 0.1605, 0.0158, 0.2738]], "relaxed_in": "r²SCAN", "starting_structure": "a calculated one from the Materials Project"}, "ground_state": {"method": "r²SCAN", "program": "dft", "energy_above_hull_meV_per_atom": 15, "magnetic_order": "none"}, "notes_on_the_results": {"notes": ["By Löwdin's projections, Al's p orbital along the axis of Vzz holds 0.46 electrons, and the two across it 0.42 each on average. These counts move charge from anions to cations, so they compare only between sites with like neighbours, and to about 0.03 electron. So small an imbalance says little about the gradient.", "The remaining notes are on the crystal's structure and ground state.", "Learned potentials relaxed some other structures of this formula and put them higher, and DFT didn't calculate them, so one may still be lower."]}, "run_times": {"this_property": ["r²SCAN single point with electric field gradients (20 atoms, 180 k-points): 19 s on 4 vCPUs (AMD EPYC).", "r²SCAN single point (20 atoms, 180 k-points): 26 s on 4 vCPUs (AMD EPYC).", "Together these used 3.0 vCPU-minutes."]}}